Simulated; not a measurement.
{"formula": "Ba2CdWO6", "space_group": "C2/m", "property": "dielectric response", "method": {"name": "r²SCAN perturbation theory, at 0 K", "program": "dft", "known_error": "In our tests against measurements, in r²SCAN, electronic permittivities under 5, in transition metals' compounds, were typically 10% off (4 crystals), and static ones from 20 to 40 were 16% off (20, mostly measured at room temperature)."}, "notes": ["The indices and the reflectance, at normal incidence, hold well below the gap and above the vibrations, and the polarisability is by Clausius and Mossotti's relation. A single permittivity is a mean over directions, and the single index and the reflectance follow from the mean electronic permittivity. The principal indices are listed lowest first, and the birefringence is their spread.", "Tensors have x along a and y in the plane of a and b, and a Born tensor is that of the atom at its site's listed position, with a row for each direction of the field. An element's sites are numbered in the structure's order.", "The listed frequencies are harmonic, at Γ and transverse, with each degenerate set given once. Stability away from Γ wasn't calculated.", "The values leave out spin–orbit coupling.", "The remaining notes are on the crystal's structure and ground state.", "In a wide-gap oxide of Ti, V, Nb, Ta, Mo or W, the gap in r²SCAN is typically 0 to 15% below the measured edge of absorption, by our tests.", "With spin–orbit coupling a gap in r²SCAN is usually too narrow, so it needn't be nearer the real one than the gap without."], "caution": "Some of these results are doubtful; see the notes after them.", "values": {"static_permittivity": 27.6, "electronic_permittivity": 4.45, "ionic_permittivity": 23.2, "refractive_index": 2.11, "principal_refractive_indices": [2.108, 2.109, 2.115], "birefringence": 0.008, "reflectance_below_the_gap": 0.127, "electronic_polarisability_Å3_per_formula_unit": 18.7, "static_permittivity_tensor": [[27.5, 0, 1.2], [0, 29.8, 0], [1.2, 0, 25.6]], "electronic_permittivity_tensor": [[4.46, 0, -0.01], [0, 4.44, 0], [-0.01, 0, 4.47]], "born_charges_e": [{"site": "Ba", "mean": 2.78, "tensor": [[2.77, 0, 0.02], [0, 2.77, 0], [-0.09, 0, 2.79]]}, {"site": "Cd", "mean": 3.06, "tensor": [[3.05, 0, -0.14], [0, 3.03, 0], [0.13, 0, 3.08]]}, {"site": "W", "mean": 7.28, "tensor": [[7.3, 0, -0.07], [0, 7.25, 0], [0.08, 0, 7.28]]}, {"site": "O1", "mean": -2.65, "tensor": [[-3.18, 0, -1.19], [0, -1.81, 0], [-1.21, 0, -2.96]]}, {"site": "O2", "mean": -2.65, "tensor": [[-2.39, 0.81, 0.64], [0.83, -3.05, -0.89], [0.6, -0.89, -2.51]]}], "infrared_active_frequencies_cm-1": [102, 104, 111, 156, 159, 163, 202, 213, 231, 281, 284, 288, 584, 586, 590], "permittivity_that_each_adds": [3.92, 3.35, 2.23, 2.32, 2.32, 2.31, 0.0, 0.0, 0.0, 1.69, 1.71, 1.82, 0.5, 0.5, 0.48], "other_optical_frequencies_cm-1": [19, 33, 98, 102, 102, 115, 402, 406, 410, 569, 569, 831], "highest_polar_longitudinal_frequency_cm-1": 722}, "measured": ["Measured on Ba2CdWO6 (Fm-3m): highest zone-centre phonon 845 cm⁻¹ (powder, Raman)."], "structure": {"cell": {"a": 10.231, "b": 5.904, "c": 5.933, "beta": 125.37}, "sites": [["Ba", "4i", 0.25, 0, 0.7492], ["Cd", "2a", 0, 0, 0], ["W", "2d", 0, 0.5, 0.5], ["O", "4i", 0.2711, 0, 0.2352], ["O", "8j", 0.0184, 0.2701, 0.2903]], "relaxed_in": "r²SCAN", "starting_structure": "a calculated one, made by putting other elements into a structure from the Materials Project or the Crystallography Open Database and relaxing it with the learned potential PET-OMat"}, "ground_state": {"method": "r²SCAN", "program": "dft", "energy_above_hull_meV_per_atom": 0, "magnetic_order": "none"}, "notes_on_the_results": {"notes": ["Of the 23.2 that the ions add to the mean permittivity, 3.92 comes from the vibration at 102 cm⁻¹ (kinetic energy 57% Ba, 19% O and 18% W), 3.35 from that at 104 cm⁻¹ (58% Ba, 18% W and 17% O) and 2.32 from that at 156 cm⁻¹ (70% Cd and 24% O). The polar vibrations' mean frequency, weighted by what each adds and taken over inverse squares, is 138 cm⁻¹.", "The lowest optical vibration's kinetic energy is 99% O, and the highest one's 100% O.", "The lowest frequency is too near zero to tell whether the crystal would distort, since for such a vibration a real one under 20 cm⁻¹ can't be told from an imaginary one.", "The structure's symmetry forbids piezoelectricity."]}, "run_times": {"this_property": ["r²SCAN DFPT Γ-point phonons, permittivity and Born charges with their ground state (10 atoms, 4×4×4 k-mesh, 4×4×4 k-mesh for the field's response in a reduced basis): 6.0 min on 16 vCPUs (AMD EPYC)."]}}